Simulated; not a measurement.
{"formula": "Nb12In3Ga", "space_group": "Pmmm", "property": "plasma frequency and Fermi velocity", "method": {"name": "r²SCAN", "program": "The DFT code and BoltzTraP2 26.3.1", "known_error": "In our tests on 28 metals, its plasma frequencies missed the measured ones by 13% in the median and were mostly too high, most of all in the magnets Fe and FeSn, at 1.7 and 2.6 times the measured."}, "notes": ["BoltzTraP2 interpolated the bands from 6084 irreducible k-points. The sums over the Fermi surface are at 300 K, without spin–orbit coupling. The plasma frequency is Drude's, unscreened. All electrons are taken to have one mean free path λ, which isn't calculated. Correlations that make electrons heavier are left out."], "values": {"plasma_frequency_eV": 3.11, "rms_fermi_velocity_1e5_m_per_s": 2.14, "resistivity_times_mean_free_path_1e-16_ohm_m2": 12.2, "lowest_plasma_frequency_eV": 3.0, "highest_plasma_frequency_eV": 3.18, "resistivity_times_mean_free_path_along_best_axis_1e-16_ohm_m2": 11.7, "resistivity_times_mean_free_path_along_worst_axis_1e-16_ohm_m2": 12.8}, "structure": {"cell": {"a": 5.268, "b": 5.288, "c": 10.525}, "sites": [["Nb", "2i", 0.2465, 0, 0], ["Nb", "2j", 0.2637, 0, 0.5], ["Nb", "2r", 0, 0.5, 0.1277], ["Nb", "2r", 0, 0.5, 0.3793], ["Nb", "4v", 0.5, 0.2533, 0.2588], ["In", "1f", 0.5, 0.5, 0], ["In", "2q", 0, 0, 0.2506], ["Ga", "1h", 0.5, 0.5, 0.5]], "relaxed_in": "r²SCAN", "starting_structure": "a calculated one from the Alexandria database"}, "ground_state": {"method": "r²SCAN", "program": "dft", "energy_above_hull_meV_per_atom": 39, "magnetic_order": "none"}, "notes_on_the_results": {"notes": ["The plasma frequency is 3.18 eV along a, 3.14 along b and 3.00 along c, with a root mean square of 3.11. On their own k-mesh, these sums have 1.48 states per eV and atom at the Fermi level.", "The resistivity times λ is 11.7 × 10⁻¹⁶ Ω m² along a, 12.0 along b and 12.8 along c, with a harmonic mean of 12.2."]}, "run_times": {"this_property": ["r²SCAN single point with band energies, 18 runs (16 atoms, 144 k-points): from 21 s (bands at 60 k-points) to 83 s (bands at 1,014 k-points) on 16 vCPUs, summing to 15 min.", "BoltzTraP2, band interpolation and Boltzmann transport, 5 runs (16 atoms): from 3 s (14 bands, 60 irreducible k-points) to 27 s (14 bands, 2,197 irreducible k-points) on 4 vCPUs (AMD EPYC), summing to 43 s.", "BoltzTraP2, band interpolation and Boltzmann transport (16 atoms, 14 bands, 6,084 irreducible k-points): 2.1 min on 32 vCPUs (AMD EPYC).", "Together these used 5.1 vCPU-hours."]}}